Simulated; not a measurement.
{"formula": "C11H8N2", "space_group": "P-1", "property": "refractive index and optical absorption", "method": {"name": "r²SCAN+rVV10 by independent particles, moved to HSE06's gap, without excitons, local fields, phonons or spin–orbit coupling", "program": "dft", "known_error": "In our tests on three crystals of molecules or rare-gas atoms the refractive index was 6 to 9% too high, partly because their relaxed cells are denser than the measured ones."}, "notes": ["Local fields, which are strong in a molecule or a molecular ion, would lower the index most along its bonds, and can halve the birefringence.", "The onsets rest on HSE06's gap, which is too narrow in such crystals, and leave out excitons, which lower a real edge and so take back much of that error, or reverse it. In our two tests, that gap lay 0.3 and 0.4 eV above the measured edge of absorption.", "Coordinates of k are in the reciprocal axes of the conventional cell.", "The remaining notes are on the crystal's structure and ground state.", "In a crystal of molecules, the gap in r²SCAN+rVV10 was typically 35 to 45% narrower than by G₀W₀ in our tests."], "structure": {"cell": {"a": 6.893, "b": 7.163, "c": 9.184, "alpha": 104.69, "beta": 96.84, "gamma": 105.56}, "sites": [["C", "2i", 0.0073, 0.0762, 0.2778], ["C", "2i", 0.0141, 0.6082, 0.3319], ["C", "2i", 0.0666, 0.7434, 0.4853], ["C", "2i", 0.0754, 0.2118, 0.424], ["C", "2i", 0.1745, 0.4974, 0.7616], ["C", "2i", 0.1862, 0.6208, 0.9121], ["C", "2i", 0.2027, 0.0192, 0.7841], ["C", "2i", 0.2749, 0.1637, 0.9429], ["C", "2i", 0.2779, 0.8379, 0.5485], ["C", "2i", 0.3444, 0.9734, 0.6947], ["C", "2i", 0.3683, 0.496, 0.7246], ["H", "2i", 0.1181, 0.0412, 0.2097], ["H", "2i", 0.1439, 0.5869, 0.2811], ["H", "2i", 0.1496, 0.208, 0.9884], ["H", "2i", 0.2389, 0.2837, 0.4664], ["H", "2i", 0.3419, 0.0936, 1.0204], ["H", "2i", 0.3881, 0.8012, 0.4801], ["H", "2i", 0.3959, 0.2995, 0.9454], ["H", "2i", 0.5076, 0.0461, 0.7417], ["N", "2i", 0.2002, 0.721, 0.036], ["N", "2i", 0.4695, 0.501, 0.2983]], "relaxed_in": "r²SCAN+rVV10", "starting_structure": "a measured one from the Crystallography Open Database"}, "values": {"refractive_index_at_long_wavelengths": 1.9, "electronic_permittivity": 3.71, "refractive_index_at_589_nm": 2.03, "refractive_index_at_589_nm_by_polarisation": {"at 22° from b": 1.57, "at 19° from a": 1.95, "at 47° from c": 2.57}, "birefringence_at_long_wavelengths": 0.747, "birefringence_at_589_nm": 1.004, "abbe_number": 7.7, "onset_of_direct_absorption_at_1_per_μm_eV": 3.27, "onset_above_band_gap_eV": 0.08, "onset_of_direct_absorption_at_10_per_μm_eV": 3.3, "direct_absorption_at_589_nm_per_μm": 0, "efficiency_of_an_ideal_solar_cell_0.5_μm_thick_by_direct_absorption_percent": 2.3}, "ground_state": {"method": "r²SCAN+rVV10", "program": "dft", "energy_above_hull_meV_per_atom": 270, "magnetic_order": "none"}, "notes_on_the_results": {"notes": ["Every transition is moved up by 0.66 eV, which makes the least direct gap 3.27 eV, as in HSE06. The band gap in HSE06 is 3.19 eV, and without phonons nothing is absorbed between the two.", "The transition across r²SCAN+rVV10's least direct gap, at the zone-boundary point k = (0, 0.5, −0.5), is allowed: its Kane energy 2|p|²/m is 1.75 eV, as a mean over polarisations.", "Some polarisation reaches 1 per μm at 3.27 eV, and each has done so by 3.81 eV. But they don't all reach it at once until 4.06 eV.", "Up to 10 eV, the mean ε₂, smoothed by 0.1 eV, has 6 peaks, of which the lowest in energy and the most prominent are 9.4 at 3.6 eV, 3.2 at 6.2 eV, 3.4 at 6.8 eV and 2.3 at 8.1 eV.", "The mean indices, the absorption, its onsets and the efficiency are from n and k averaged over the three principal polarisations, whose permittivities are the eigenvalues of the complex tensor. The electronic permittivity is the mean of those eigenvalues in the static limit, and so needn't be the mean index squared.", "Sunlight (AM1.5G) offers 1.1 mA/cm² above the band gap of 3.19 eV, of which a film 500 nm thick on a mirror, with no reflection at its front, absorbs 0.9 by direct transitions. With only the radiative loss of a perfect absorber with that gap, a film's efficiency would be 2.3%.", "At photon energies where a polarisation has a negative ε₁ and an ε₂ under 0.05, it reflects light and hardly absorbs it, so its k counts as zero in the absorption, the onsets and the efficiency.", "The remaining notes are on the crystal's structure and ground state.", "Its volume ends 9% smaller than in the measured structure from which it began. The calculation leaves out thermal and zero-point expansion."]}, "run_times": {"this_property": ["HSE06 single point with band energies (42 atoms, 30 k-points, bands at 6 k-points): 19 s on 32 vCPUs (AMD EPYC).", "r²SCAN+rVV10 single point with independent-particle optics (42 atoms, 48 k-points, 163 bands, k·p interpolation between the k-points): 36 s on 16 vCPUs (AMD EPYC).", "r²SCAN+rVV10 single point with independent-particle optics (42 atoms, 48 k-points, 1 k-point for the optics, 59 empty bands): 22 s on 16 vCPUs (AMD EPYC).", "Together these used 26 vCPU-minutes."]}}